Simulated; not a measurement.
{"formula": "CaScMg2Au4", "space_group": "R-3m", "property": "optical response and colour of a metal", "method": {"name": "r²SCAN", "program": "dft", "known_error": "In our tests on 21 metals, its reflectance near 633 nm missed the measured one by 4 percentage points in the median, but by 19 to 28 in copper, TiN and AuAl₂, and in an earlier test by 38 in VN."}, "notes": ["The spectrum is that of independent particles, without local fields or spin–orbit coupling. The free electrons' damping isn't calculated, but taken as 0.1 eV. The transitions between bands are smeared by 0.1 eV, and their lifetimes, which would smooth peaks and dips, are left out.", "A reflectance is a flat surface's at normal incidence, and the colour is that of its mirror reflection in daylight. They and ε are means over polarisations. The film is free-standing and has that mean ε, and the sunlight is AM1.5G. The sphere is far smaller than the wavelength, and a value for a range is a mean over photon energy.", "r²SCAN puts the filled d bands of Au too high, so any transitions from them begin too low, in a true metal by some tenths of an eV.", "The lowest plasmon is taken as the first energy at which ε₁ rises through zero with an ε₂ under 2, or under 5 if that zero is sharp. The strongest peak of energy loss can lie far higher. Over 8 eV ε₁ often grazes zero, so the plasmon can be many eV wide, and another zero could have counted. Its energy hasn't been tested against measurement."], "values": {"unscreened_plasma_energy_of_free_electrons_eV": 5.7, "least_unscreened_plasma_energy_over_polarisations_eV": 5.08, "polarisation_of_plasmon_and_onset": "across c", "lowest_plasmon_eV": 11.22, "interband_onset_eV": null, "reflectance_percent": {"450 nm": 49, "550 nm": 65, "633 nm": 74, "650 nm": 76}, "permittivity_at_633_nm": {"ε1": -11, "ε2": 7.1}, "interband_ε2": {"0.5 eV": 118, "0.75 eV": 53, "1 eV": 26, "1.25 eV": 13, "1.5 eV": 8.4, "2 eV": 6.8, "3 eV": 6.7, "5 eV": 5.3}, "plasmonic_quality_−ε1/ε2_at_633_nm": 1.5, "colour_CIELAB": {"L*": 85, "a*": 0, "b*": 13, "C*": 13}, "sunlight_absorbed_by_an_opaque_piece_percent": 24, "daylight_through_a_10_nm_film_percent": 44, "width_of_hyperbolic_range_eV": 0.0, "absorption_of_a_small_sphere_in_water_um2_per_um3": {"400 to 700 nm": 33, "700 to 1350 nm": 2.3}, "mean_interband_ε2_from_800_to_2500_nm": 36}, "structure": {"cell": {"a": 4.759, "c": 23.94}, "sites": [["Ca", "3a", 0, 0, 0], ["Sc", "3b", 0, 0, 0.5], ["Mg", "6c", 0, 0, 0.2483], ["Au", "6c", 0, 0, 0.1299], ["Au", "6c", 0, 0, 0.3841]], "relaxed_in": "r²SCAN", "starting_structure": "a calculated one from the Alexandria database"}, "ground_state": {"method": "r²SCAN", "program": "dft", "energy_above_hull_meV_per_atom": 27, "magnetic_order": "none"}, "notes_on_the_results": {"notes": ["The free electrons' plasma energy is 5.70 eV (6.0 across c and 5.1 along c). The plasmon is given for light polarised across c, where the crystal conducts best. That polarisation's ε₁ first rises through zero at 4.06 eV, but with an ε₂ of 4.6 that is too damped to count as a plasmon. With such a loss a zero counts only if its width is under a fifth of its energy, and this one's width is 3.80 eV. The lowest zero that is sharp, or has little loss, is the plasmon at 11.22 eV.", "Up to 8 eV, the mean ε₂ of the transitions between bands has a local peak of 5.5 at 5.7 eV. For light polarised across c, the ε₂ of the transitions between bands is already over 1 at 0.3 eV, the lowest energy that is looked at, so no onset is given. A clear window, in which it stays under 1 just above the plasmon, is looked for only where the plasmon lies under 5 eV.", "Between 0.5 and 5 eV, a small sphere of it in water absorbs with its most prominent peak at 3.96 eV, where its cross-section for each volume is 71 μm² per μm³ and ε is −2.2 + 4.5i for the polarisation that absorbs most. The sphere's plasmon needs ε₁ near −3.5 and a small ε₂.", "From 5.19 eV to 5.75 eV, ε₁ is negative for one polarisation and positive for another, and that is the widest of several such stretches. But to count as hyperbolic it has to be larger in size than ε₂ in both, and no such range is 0.05 eV wide. Within that stretch it comes nearest at 5.71 eV, where ε is 0.31 + 5.9i across c and −0.21 + 4.7i along c."]}, "run_times": {"this_property": ["r²SCAN single point with independent-particle optics (8 atoms, 400 k-points, 116 bands, k·p interpolation between the k-points): 69 s on 4 vCPUs (AMD EPYC)."]}}